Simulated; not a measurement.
{"material": "amorphous Ni₅₅Zr₂₆N₁₀W₉", "nominal_atomic_percent": {"N": 10.0, "Ni": 55.0, "W": 9.0, "Zr": 26.0}, "how_its_cells_were_made": "The learned potential PET-MAD-S 1.6 cooled 6 melts of about 100 atoms (starting temperature 3500 to 4200 K) at 77 to 92 K/ps, with its pressure corrected to DFT's, to 45% of their starting temperature, and then to 300 K in a few ps. VASP, in r²SCAN at one k-point, without spin, then relaxed each glass's atoms and volume at 0 K. Springs keep nitrogen atoms from pairing while a cell is hot, so a real melt might lose that nitrogen as gas. So fast a quench leaves more disorder than a real glass has, and the composition may really crystallise or unmix.", "cell": "Number 3 of 6. One cell's values scatter about the glass's.", "atoms_in_the_cell": {"N": 10, "Ni": 55, "W": 9, "Zr": 26}, "structure": {"method": "A learned potential's quench, relaxed in r²SCAN by VASP.", "cubic_cell_side_angstrom": 11.076, "positions_angstrom": {"N": [[4.7, 5.01, 0.07], [8.72, 4.73, 6.02], [5.3, 3.52, 8.4], [10.25, 10.78, 7.38], [5.37, 2.54, 1.56], [5.82, 3.45, 5.42], [3.91, 0.97, 4.92], [6.28, 0.06, 3.1], [4.58, 7.27, 9.65], [10.67, 5.96, 2.29]], "Ni": [[9.84, 0.61, 0.56], [1.61, 9.71, 3.93], [10.38, 3.1, 10.89], [5.75, 10.85, 6.95], [3.77, 6.6, 6.68], [0.49, 2.2, 6.47], [2.91, 6.02, 2.63], [10.27, 9.69, 10.2], [8.44, 8.93, 5.39], [1.78, 1.69, 8.46], [2.35, 3.91, 7.75], [0.8, 0.54, 10.49], [1.13, 5.94, 7.21], [7.83, 10.89, 10.27], [8.7, 3.7, 9.17], [8.03, 6.49, 5.48], [7.5, 1.7, 8.32], [2.67, 8.49, 2.2], [9.18, 3.07, 6.94], [3.74, 0.18, 8.21], [8.07, 8.49, 9.91], [10.33, 5.44, 10.1], [0.75, 7.47, 10.93], [3.62, 7.71, 4.36], [8.74, 9.74, 1.1], [4.17, 9.68, 0.8], [2.55, 7.74, 8.62], [1.62, 4.01, 3.2], [2.13, 9.43, 10.49], [7.1, 3.27, 1.91], [5.69, 0.79, 9.46], [7.01, 1.9, 5.97], [10.39, 2.54, 3.77], [1.75, 3.09, 10.37], [6.28, 6.64, 3.83], [2.39, 3.77, 5.52], [3.93, 9.17, 7.02], [9.36, 6.49, 3.57], [2.6, 10.92, 6.04], [4.98, 7.78, 2.23], [8.31, 4.56, 0.22], [6.52, 9.15, 0.56], [8.14, 2.07, 10.99], [9.98, 8.98, 3.41], [8.28, 7.59, 7.5], [1.59, 5.57, 9.58], [6.04, 6.97, 8.41], [2.62, 0.13, 1.93], [1.94, 6.0, 4.95], [10.81, 0.2, 3.51], [6.95, 10.81, 4.9], [3.91, 2.47, 9.3], [5.3, 5.18, 2.16], [7.64, 5.71, 2.16], [9.62, 5.47, 7.54]], "W": [[0.8, 7.24, 3.29], [10.96, 9.77, 5.72], [1.85, 8.23, 6.11], [10.42, 7.31, 5.67], [0.15, 3.75, 8.47], [3.13, 0.65, 10.62], [8.13, 6.13, 9.41], [0.92, 5.12, 0.94], [9.75, 4.2, 2.12]], "Zr": [[4.28, 10.17, 3.86], [9.45, 7.26, 0.92], [3.55, 3.57, 1.21], [9.92, 1.22, 8.91], [7.27, 8.96, 3.03], [1.27, 10.32, 8.23], [10.81, 7.64, 8.6], [0.45, 9.76, 1.42], [5.39, 1.97, 3.76], [6.19, 6.68, 0.15], [6.1, 3.44, 10.43], [1.92, 1.55, 4.31], [9.32, 0.92, 5.66], [10.85, 4.45, 5.33], [4.34, 2.31, 6.71], [4.08, 5.24, 8.94], [4.48, 5.1, 4.67], [8.09, 10.08, 7.77], [7.73, 4.05, 4.31], [8.45, 1.08, 2.67], [0.75, 2.03, 1.56], [5.98, 8.09, 5.99], [5.86, 0.56, 0.98], [5.01, 9.33, 9.42], [6.79, 4.48, 7.25], [3.26, 6.93, 0.24]]}}, "density": {"method": "The volume that VASP's r²SCAN gave after the learned potential's quench.", "known_error": "Against 31 measured amorphous metals it was 3% high on average, and its root-mean-square error in a change was 9%.", "g_per_cm3": 9.04}, "resistivity": {"method": "Calculated by the Kubo–Greenwood formula, in r²SCAN without spin, by our plane-wave PAW DFT code, at 500 eV on a shifted 3×3×3 mesh. The formula's delta function is broadened to a half-width of 0.1 eV at 1/e of its height. The conductivity is averaged over the axes. The structure is VASP's relaxed one, with no thermal motion, so the temperature enters only by the Fermi function. Spin–orbit coupling, localisation beyond the cell, and a real sample's impurities, voids and surfaces are left out.", "known_error": "It narrowly missed our bar on 93 measured amorphous metals with under 40% of Mn, Fe and Co. It was about 10% low on average, and the root-mean-square error of the logarithm was 26% (32% among films), against 53% for one constant. By a split made afterwards, the 71 that are based on transition metals give 21% against 28%, with 83% of clearly different pairs in the right order, where our bar is 85%. All ten that measure over 300 µΩ cm came out at 0.4 to 0.7 of that. Only one of the 93 held nitrogen, and none was a boride or phosphide of an early transition metal.", "at_300_k_microohm_cm": 186.0, "at_other_broadenings_microohm_cm": {"0.05 eV": 198.0, "0.2 eV": 187.0, "0.4 eV": 184.0}, "notes_on_the_results": {"cautions": ["Among the checked alloys that were calculated at 100 to 200 µΩ cm, one constant did as well as this method (22%), so a small difference from another such alloy may not be real."]}}, "density_of_states": {"method": "Our sums over the same levels, in r²SCAN without spin, by our plane-wave PAW DFT code, each broadened by exp(−x²/s²) with s = 0.15 eV, and counting both spins.", "known_error": "It wasn't checked against measurements. A measured Sommerfeld coefficient is larger than the bare one, by the electrons' coupling to vibrations and spins.", "at_the_fermi_level_per_ev_and_atom": 0.69}, "run_times": ["r²SCAN ground state and Kubo–Greenwood sums in our DFT code (100 atoms): 280 s on 16 vCPUs (AMD EPYC)."]}